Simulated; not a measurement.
{"formula": "CsMnIO6", "space_group": "P312", "property": "Bader charges", "method": {"name": "r²SCAN, with Bader's analysis of the density", "program": "our DFT code", "known_error": "In our tests on over 100 crystals, our DFT code's and VASP's mean charges of an element differed by 0.01 e in the median, and by about 0.3 e at most, in perchlorates, where our DFT code's match a calculation with all the electrons."}, "notes": ["A Bader charge is not an oxidation state: in a salt it's usually smaller, and in an alloy it also counts how the atoms share the space.", "Our own script averages the atoms' charges, and gives any maximum of the density on a bond between two like atoms of a non-metal or metalloid to those atoms.", "The values leave out spin–orbit coupling.", "The remaining notes are on the crystal's structure and ground state.", "r²SCAN can choose the wrong magnetic order, or give one to a crystal that really has none."], "caution": "The crystal's structure or ground state is in some doubt; see the notes after the results.", "values": {"mean_charges_e": {"Cs": 0.93, "Mn": 1.98, "I": 3.58, "O": -1.08}, "mean_basin_volumes_Å3": {"Cs": 36.9, "Mn": 6.8, "I": 8.7, "O": 15.0}}, "structure": {"cell": {"a": 5.039, "c": 6.857}, "sites": [["Cs", "1a", 0, 0, 0], ["Mn", "1d", "1/3", "2/3", 0.5], ["I", "1f", "2/3", "1/3", 0.5], ["O", "6l", 0.3821, 0.0019, 0.6549]], "relaxed_in": "r²SCAN", "starting_structure": "a calculated one, made by putting other elements into a structure from the Materials Project or the Crystallography Open Database and relaxing it with the learned potential PET-OMat"}, "ground_state": {"method": "r²SCAN", "program": "our DFT code", "energy_above_hull_meV_per_atom": 0, "magnetic_order": "antiferromagnetic"}, "notes_on_the_results": {"notes": ["The basins leave out 5% of the cell, where the density is under 0.001 electrons per bohr³.", "The remaining notes are on the crystal's structure and ground state.", "Without a U, the gap in r²SCAN of a compound with moments on an open d shell can be several times too narrow."]}, "run_times": {"this_property": ["Our DFT code, r²SCAN single point with Bader charges (18 atoms, 162 k-points, spin-polarised): 41 s on 16 vCPUs (Intel Xeon)."]}}